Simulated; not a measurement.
{"material": "amorphous Si₆₉Al₃₁ oxynitride with 46% N", "family": "silicate glasses and oxynitrides", "design": {"base": "Si", "second": "Al", "second_percent": 31, "third": null, "third_percent": 0, "fourth": null, "fourth_percent": 0, "nitrogen": 46}, "nominal_atomic_percent": {"Al": 12.4, "N": 27.6, "O": 32.4, "Si": 27.6}, "method": "One cell of this glass, which learned potentials quenched from the melt and DFT then relaxed. One cell's values scatter about the glass's. Springs kept the hot anions from pairing. So fast a quench leaves more disorder than a real glass has, and the composition may really crystallise or unmix. VASP then calculated the cells in r²SCAN+rVV10 at one k-point, without spin. A cell counts as relaxed if no force is over 0.15 eV/Å. A learned potential proposes how the ions follow a strain or a field, and directions in which it slides are pinned. That can leave one cell's modulus a fifth too high. The moduli are Voigt's averages, an upper bound. Neighbours are counted within 1.32 times the cation's usual distance to its three nearest anions, and their means are over the cations. The mean bond length averages each kind of bond's median. The formation energy is from the elements' crystals and molecules, whose runs had their own cutoff and k-meshes, with no correction. The electrons' responses are plain r²SCAN's. The spectrum is of independent electrons on a finer mesh, with the empty bands raised by HSE06's shift. Tauc's line is fitted where α is 30,000 to 200,000 per cm, and no gap is given where it ends well below the cells' lowest transitions. The index is at 633 nm, from ε∞ in a finite field, with that spectrum's dispersion.", "check_against_measurements": {"summary": "Against measurements on dense films and bulk glasses of oxides and oxynitrides, this method's mean error, and its root-mean-square error in a change, were: density 1% low and 5% (45 cases); Young's modulus 18% low and 21% (29 cases); index 1% high and 3% (34 cases); dielectric constant κ 3% low and 37% (76 cases); Tauc gap 13% low and 23% (31 cases, and 1 with no value). Over amorphous materials of all sorts, they were 1% high and 2% for 50 bond lengths, and 1% high and 13% for 53 coordination numbers. No formation energy or thermal conductivity was compared.", "properties": {"density": {"bar": "met", "least_change_taken_as_resolved": "12%"}, "Young's modulus": {"bar": "missed, with an error in a change of 21% (23% among films), against a bar of 11% and 64% for predicting no change", "least_change_taken_as_resolved": "26%"}, "refractive index": {"bar": "missed, with an error in a change of 4.1% among films, against a bar of 3.5% and 19% for predicting no change", "least_change_taken_as_resolved": "7%"}, "dielectric constant κ": {"bar": "missed, with an error in a change of 37% (45% among films), against a bar of 15% and 90% for predicting no change", "least_change_taken_as_resolved": "45%"}, "Tauc gap": {"bar": "missed, with an error in a change of 23%, against a bar of 9% and 39% for predicting no change", "least_change_taken_as_resolved": "26%"}, "mean bond length": {"bar": "missed, with an error in a change of 2.7% among films, against a bar of 2% and 22% for predicting no change", "least_change_taken_as_resolved": "4%"}, "mean coordination number": {"bar": "missed, with an error in a change of 13% (15% among films), against a bar of 10% and 69% for predicting no change", "least_change_taken_as_resolved": "17%"}}}, "atoms_in_the_cell": {"Al": 12, "N": 28, "O": 32, "Si": 28}, "density_g_per_cm3": 2.713, "youngs_modulus_gpa": 129.715, "mean_coordination": 3.975, "mean_bond_length_angstrom": 1.724, "formation_energy_ev_per_atom": -2.034, "static_dielectric_constant": 6.554, "refractive_index": 1.758, "tauc_gap_ev": 5.13, "bulk_modulus_gpa": 79.469, "shear_modulus_gpa": 52.818, "electronic_dielectric_constant": 3.027, "hse06_gap_between_levels_at_gamma_ev": 4.559, "failures": [], "structure_from_the_learned_potential": {"cubic_cell_side_angstrom": 10.776, "positions_angstrom": {"Al": [[3.894, 1.702, 7.436], [2.916, 8.611, 4.856], [7.847, 3.509, 7.295], [9.468, 7.848, 9.75], [1.341, 2.277, 0.726], [4.65, 7.518, 9.229], [6.106, 6.469, 7.322], [2.963, 7.217, 2.187], [5.779, 8.061, 4.994], [2.213, 0.914, 4.976], [4.75, 2.64, 4.387], [1.29, 5.522, 7.259]], "N": [[4.42, 9.096, 5.706], [0.624, 1.191, 6.186], [6.407, 3.088, 5.026], [0.607, 8.125, 9.79], [2.218, 1.748, 8.36], [8.914, 2.69, 6.059], [2.182, 6.256, 0.763], [3.254, 8.411, 8.375], [3.03, 7.011, 3.988], [10.466, 7.605, 1.531], [8.534, 9.199, 0.168], [8.979, 3.128, 0.286], [9.228, 6.026, 10.527], [7.592, 0.513, 4.521], [2.231, 8.713, 1.467], [8.876, 9.869, 2.94], [1.702, 9.932, 4.865], [5.854, 8.144, 7.959], [0.523, 3.796, 7.266], [8.821, 3.734, 8.73], [2.866, 5.263, 6.344], [9.664, 9.57, 5.806], [8.147, 7.201, 2.152], [4.964, 0.223, 8.181], [6.831, 0.388, 1.58], [2.376, 4.707, 8.955], [7.502, 8.505, 5.43], [0.965, 9.9, 7.635]], "O": [[4.55, 4.495, 4.443], [5.018, 2.092, 2.781], [9.393, 4.821, 2.285], [2.168, 1.994, 3.621], [4.765, 5.842, 8.343], [2.163, 4.626, 3.615], [6.071, 5.463, 1.828], [10.221, 1.229, 8.755], [4.454, 3.33, 7.655], [1.484, 0.621, 1.054], [7.367, 0.702, 9.657], [5.503, 6.378, 5.672], [7.197, 5.526, 4.057], [6.983, 4.966, 6.792], [3.758, 1.61, 5.622], [3.149, 10.327, 10.251], [4.381, 4.702, 10.727], [0.353, 2.996, 2.082], [6.889, 1.854, 7.207], [7.698, 10.215, 7.472], [5.734, 9.728, 10.415], [0.143, 3.42, 4.604], [0.989, 7.208, 7.313], [0.527, 3.003, 9.984], [8.864, 7.907, 8.067], [4.874, 1.393, 0.065], [2.501, 3.477, 0.744], [3.98, 10.666, 1.962], [5.746, 7.698, 3.277], [5.242, 7.096, 0.005], [6.82, 4.905, 10.118], [8.78, 2.059, 2.732]], "Si": [[8.429, 9.704, 4.612], [9.456, 3.254, 1.89], [1.502, 8.397, 8.349], [0.443, 10.125, 5.978], [1.138, 7.698, 0.565], [3.717, 4.746, 7.75], [8.413, 8.878, 6.873], [10.574, 2.774, 6.052], [6.78, 6.538, 2.837], [5.669, 5.57, 0.28], [2.784, 4.862, 10.769], [7.233, 10.3, 0.086], [9.697, 2.572, 9.576], [7.551, 1.935, 5.438], [6.772, 0.515, 8.149], [2.657, 10.274, 1.057], [9.016, 8.639, 1.743], [9.385, 6.25, 1.446], [7.987, 0.606, 2.822], [3.16, 5.446, 4.67], [1.47, 3.272, 8.588], [0.857, 0.774, 7.94], [1.274, 3.306, 3.489], [4.627, 0.058, 9.919], [5.178, 0.991, 1.653], [6.219, 4.837, 5.14], [4.54, 9.072, 7.379], [8.416, 4.596, 10.14]]}}, "structure_relaxed_by_dft": {"cubic_cell_side_angstrom": 10.723, "positions_angstrom": {"Al": [[3.881, 1.703, 7.398], [2.888, 8.586, 4.823], [7.795, 3.489, 7.254], [9.439, 7.807, 9.703], [1.323, 2.248, 0.728], [4.629, 7.488, 9.195], [6.082, 6.44, 7.287], [3.022, 7.173, 2.167], [5.723, 8.017, 4.947], [2.206, 0.911, 4.936], [4.711, 2.632, 4.351], [1.265, 5.49, 7.217]], "N": [[4.395, 9.085, 5.669], [0.617, 1.186, 6.156], [6.365, 3.076, 4.996], [0.62, 8.079, 9.75], [2.212, 1.732, 8.328], [8.861, 2.663, 6.018], [2.206, 6.22, 0.762], [3.25, 8.385, 8.337], [3.034, 6.991, 3.974], [10.433, 7.573, 1.541], [8.519, 9.161, 0.156], [8.916, 3.103, 0.296], [9.22, 5.991, 10.477], [7.51, 0.487, 4.501], [2.251, 8.661, 1.478], [8.842, 9.835, 2.923], [1.668, 9.89, 4.804], [5.838, 8.112, 7.924], [0.499, 3.775, 7.245], [8.776, 3.707, 8.684], [2.839, 5.214, 6.315], [9.605, 9.503, 5.775], [8.114, 7.177, 2.141], [4.931, 0.205, 8.13], [6.793, 0.387, 1.563], [2.361, 4.679, 8.922], [7.453, 8.434, 5.387], [0.966, 9.844, 7.591]], "O": [[4.52, 4.476, 4.415], [5.013, 2.133, 2.737], [9.354, 4.805, 2.291], [2.193, 2.006, 3.593], [4.739, 5.826, 8.312], [2.139, 4.637, 3.572], [6.077, 5.394, 1.815], [10.158, 1.189, 8.727], [4.46, 3.318, 7.631], [1.432, 0.594, 1.067], [7.342, 0.703, 9.603], [5.449, 6.351, 5.644], [7.174, 5.516, 4.048], [6.946, 4.949, 6.755], [3.748, 1.595, 5.595], [3.112, 10.286, 10.21], [4.377, 4.626, 10.671], [0.336, 2.967, 2.078], [6.845, 1.846, 7.176], [7.657, 10.161, 7.418], [5.703, 9.669, 10.362], [0.149, 3.409, 4.582], [0.993, 7.18, 7.258], [0.514, 2.973, 9.95], [8.821, 7.846, 8.034], [4.85, 1.402, 0.035], [2.489, 3.441, 0.772], [3.961, 10.643, 1.959], [5.688, 7.653, 3.226], [5.172, 7.054, 0.046], [6.8, 4.933, 10.03], [8.719, 2.057, 2.758]], "Si": [[8.377, 9.641, 4.585], [9.394, 3.238, 1.898], [1.508, 8.356, 8.309], [0.432, 10.072, 5.939], [1.16, 7.654, 0.574], [3.698, 4.724, 7.72], [8.355, 8.807, 6.834], [10.514, 2.762, 6.026], [6.753, 6.502, 2.815], [5.641, 5.527, 0.278], [2.78, 4.817, 0.004], [7.206, 10.244, 0.08], [9.628, 2.537, 9.535], [7.494, 1.915, 5.408], [6.731, 0.505, 8.104], [2.633, 10.223, 1.071], [8.992, 8.606, 1.733], [9.355, 6.225, 1.447], [7.93, 0.606, 2.816], [3.139, 5.433, 4.648], [1.459, 3.251, 8.553], [0.853, 0.762, 7.908], [1.273, 3.304, 3.461], [4.591, 0.051, 9.863], [5.154, 1.017, 1.627], [6.177, 4.811, 5.11], [4.533, 9.044, 7.341], [8.383, 4.578, 10.083]]}}, "run_times": ["melt and quench on the learned potential PET-MAD-S 1.6 (with VASP's single points, to correct its pressure), 6 runs (95 to 100 atoms): 6,469 to 11,096 s each on 4 vCPUs (AMD EPYC).", "r²SCAN+rVV10 relaxation in VASP, 6 runs (95 to 100 atoms): 175 to 578 s each on 16 vCPUs (AMD EPYC, Intel Xeon).", "r²SCAN response to a field in VASP, 4 runs (95 to 100 atoms): 442 to 1,307 s each on 16 vCPUs (AMD EPYC, Intel Xeon).", "r²SCAN+rVV10 force constants in VASP, 4 runs (95 to 100 atoms): 322 to 520 s each on 16 vCPUs (AMD EPYC, Intel Xeon).", "r²SCAN+rVV10 elastic constants in VASP, 6 runs (95 to 100 atoms): 494 to 1,291 s each on 16 vCPUs (AMD EPYC, Intel Xeon).", "HSE06 levels in VASP, 4 runs (95 to 100 atoms): 109 to 164 s each on 16 vCPUs (AMD EPYC).", "r²SCAN optical spectrum in VASP, 4 runs (95 to 100 atoms): 273 to 603 s each on 16 vCPUs (AMD EPYC, Intel Xeon)."]}